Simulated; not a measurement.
{"formula": "Sr5Bi3O", "space_group": "I4/mcm", "property": "magnetic ground state among collinear orders", "method": {"name": "r²SCAN+rVV10", "program": "dft", "known_error": "On insulators without a U in our tests, it told rightly whether a magnet has a net moment or is an antiferromagnet in 124 of 135, missed measured ordered moments by 0.4 μB on average, and gave an order to 9 of 22 that really have none. Its competing phases and elements may have used one too. Put on one zero, their energies agreed within 0.13 meV per atom in nine of ten, but about one magnetic run in fifty ended in another state."}, "notes": ["The moments are spins alone, and a site's is that within a sphere whose radius is about 0.4 of its atom's shortest bond.", "A label such as Bi2 counts that element's sites, in the structure's order.", "The values with spin–orbit coupling rest on a further run, with no atom moved and the spins started along c. All the others leave it out.", "Without spin–orbit coupling, the gap in r²SCAN+rVV10 of a compound of Pb, Bi or Po can be far wider than the real one, as it is in PbTe and Bi₂Te₃."], "caution": "Some of these results are doubtful; see the notes after them.", "values": {"magnetic_order": "antiferromagnetic", "kind_of_order_is_decided_in_this_method": true, "net_moment_μB_per_formula_unit": 0.0, "site_moments_μB": {"Bi2": [0.2, -0.2, 0.17, -0.17]}, "with_spin_orbit": {"sizes_of_spin_moments_μB": {"Bi": 0.0}}, "without_it_on_the_same_k_points": {"sizes_of_spin_moments_μB": {"Bi": {"from": 0.0, "to": 0.2}}}, "list_of_orders": [{"order": "the ground state's order (spins opposed in half of the Bi2–Bi2 pairs at 4.79 Å and none at 8.06 Å)", "energy_meV_per_magnetic_atom": -5.0}, {"order": "spins opposed in half of the Bi2–Bi2 pairs at 4.79 Å and all at 8.06 Å", "energy_meV_per_magnetic_atom": -4.9}, {"order": "parallel spins", "energy_meV_per_magnetic_atom": 0}, {"order": "spins opposed in none of the Bi2–Bi2 pairs at 4.79 Å and all at 8.06 Å", "energy_meV_per_magnetic_atom": 0.4}]}, "structure": {"cell": {"a": 8.822, "c": 15.297}, "sites": [["Sr", "4c", 0, 0, 0], ["Sr", "16l", 0.1475, 0.6475, 0.1532], ["Bi", "4a", 0, 0, 0.25], ["Bi", "8h", 0.3558, 0.8558, 0], ["O", "4b", 0, 0.5, 0.25]], "relaxed_in": "r²SCAN+rVV10", "starting_structure": "a calculated one from the Alexandria database"}, "ground_state": {"method": "r²SCAN+rVV10", "program": "dft", "energy_above_hull_meV_per_atom": 16}, "notes_on_the_results": {"notes": ["By their coarse meshes of k-points, the list's energies can be several meV off.", "Spins are parallel out to 3.60 Å, and opposed in half of the Bi2–Bi2 pairs at 4.79 Å and in all at 6.77 Å. The spins form (110) layers 1.8 to 2.6 Å apart, three up and three down.", "This is the lowest state found from ten collinear starts. The list's distances and energies, per magnetic atom, are from rougher runs with fewer k-points, on the structure relaxed from parallel spins. With the full k-points, and relaxed only where that promised a gain, this state lies 7.2 meV per magnetic atom below parallel spins. Relaxing this order promised next to no gain, so its structure is the one to which the parallel start relaxed. The list leaves out further states, from +5.2 up. The atoms that count as magnetic here are 2/3 of the Bi.", "The moments vanish in a run with spin–orbit coupling, so the magnetic order that is given may exist only without it."]}}